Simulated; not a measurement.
{"formula": "Ru2RhPt", "space_group": "Pmma", "property": "Bader charges", "method": {"name": "r²SCAN, with Bader's analysis of the density", "program": "our DFT code", "known_error": "In our tests on over 100 crystals, our DFT code's and VASP's mean charges of an element differed by 0.01 e in the median, and by about 0.3 e at most, in perchlorates, where our DFT code's match a calculation with all the electrons."}, "notes": ["A Bader charge is not an oxidation state: in a salt it's usually smaller, and in an alloy it also counts how the atoms share the space.", "Our own script averages the atoms' charges, and gives any maximum of the density on a bond between two like atoms of a non-metal or metalloid to those atoms.", "Electrons between the atoms, as in an electride, count as an atom's unless the density has a maximum there.", "The values leave out spin–orbit coupling."], "structure": {"cell": {"a": 3.811, "b": 3.815, "c": 7.696}, "sites": [["Ru", "2e", 0.25, 0, 0.1177], ["Ru", "2f", 0.25, 0.5, 0.8826], ["Rh", "2e", 0.25, 0, 0.6318], ["Pt", "2f", 0.25, 0.5, 0.3688]], "relaxed_in": "r²SCAN", "starting_structure": "a calculated one from the Alexandria database"}, "values": {"mean_charges_e": {"Ru": 0.16, "Rh": 0.04, "Pt": -0.36}, "mean_basin_volumes_Å3": {"Ru": 13.2, "Rh": 13.7, "Pt": 15.8}}, "ground_state": {"method": "r²SCAN", "program": "our DFT code", "energy_above_hull_meV_per_atom": 16, "magnetic_order": "none"}, "run_times": {"this_property": ["Our DFT code, r²SCAN single point with Bader charges (8 atoms, 800 k-points): 31 s on 4 vCPUs (AMD EPYC)."]}}